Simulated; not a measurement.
{"formula": "MgMnPd2", "space_group": "I4/mmm", "property": "magnetic ground state among collinear orders", "method": {"name": "r²SCAN", "program": "dft", "known_error": "On metals of V to Ni other than oxides and halides in our tests, it told rightly whether a magnet has a net moment or is an antiferromagnet in 82 of 96, made strong magnets' net moments 14% too large on average, and gave moments to 13 of 22 that have no magnetic order. Its competing phases and elements may have used any of our builds. Put on one zero, their energies agreed within 0.13 meV per atom in nine of ten, but about one magnetic run in fifty ended in another state."}, "notes": ["The moments are spins alone, and a site's is that within a sphere whose radius is about 0.4 of its atom's shortest bond.", "Plain r²SCAN's moments in the antiferromagnetic metals that we tested were about right where the measured ones are large, but 1 to 2 μB too high where those are about 2 μB or less. Plain r²SCAN also gives moments, small or large, to many metals that have no magnetic order."], "caution": "Some of these results are doubtful; see the notes after them.", "values": {"magnetic_order": "antiferromagnetic", "kind_of_order_is_decided_in_this_method": true, "net_moment_μB_per_formula_unit": 0.0, "site_moments_μB": {"Mn": [4.18, -4.18]}, "list_of_orders": [{"order": "the ground state's order (spins opposed in none of the Mn–Mn pairs at 4.26 Å, all at 4.52 Å and none at 6.73 Å)", "energy_meV_per_magnetic_atom": -18.6}, {"order": "spins opposed in half of the Mn–Mn pairs at 4.26 Å, half at 4.52 Å and all at 6.73 Å", "energy_meV_per_magnetic_atom": -1.8}, {"order": "parallel spins", "energy_meV_per_magnetic_atom": 0}, {"order": "spins opposed in half of the Mn–Mn pairs at 4.26 Å, half at 4.52 Å and none at 6.73 Å", "energy_meV_per_magnetic_atom": 16.3}, {"order": "spins opposed in all of the Mn–Mn pairs at 4.26 Å, half at 4.52 Å and none at 6.73 Å", "energy_meV_per_magnetic_atom": 25}]}, "structure": {"cell": {"a": 4.225, "c": 6.838}, "sites": [["Mg", "2a", 0, 0, 0], ["Mn", "2b", 0, 0, 0.5], ["Pd", "4d", 0, 0.5, 0.25]], "relaxed_in": "r²SCAN", "starting_structure": "a calculated one from the Open Quantum Materials Database"}, "ground_state": {"method": "r²SCAN", "program": "dft", "energy_above_hull_meV_per_atom": 30}, "notes_on_the_results": {"notes": ["By their coarse meshes of k-points, the list's energies can be several meV off.", "Spins are parallel out to 4.22 Å, and opposed in all of the Mn–Mn pairs at 4.54 Å and in none at 5.97 Å. The spins form alternating (001) layers, 3.4 Å apart.", "This is the lowest state found from seven collinear starts. The list's distances and energies, per Mn, are from rougher runs with fewer k-points, on the structure relaxed from parallel spins. With the two compared states relaxed and with the full k-points, this state lies 23 meV per Mn below parallel spins. The list leaves out further states, from +16.5 up."]}}